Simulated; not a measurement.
{"formula": "BaSr2S3", "space_group": "P-3m1", "property": "infrared spectrum", "method": {"name": "r²SCAN+rVV10, from the harmonic vibrations at Γ and the Born charges, with the response to a field in r²SCAN", "program": "dft", "known_error": "In our tests of r²SCAN on 200 measured infrared and Raman lines of 41 crystals, half of the frequencies were within 1.6% and nine in ten within 7%, soft ones worst, but no intensity was compared with a measurement."}, "notes": ["By symmetry, the optical modes are 2A1g + 2Eg, seen in Raman spectra alone; and 3A2u + 3Eu, seen in infrared spectra alone.", "Only a few kinds of bond are examined in naming a mode's motion, so it may also stretch others.", "The lines are at their harmonic, transverse frequencies. Stability away from Γ wasn't calculated. Intensities are areas, averaged over directions and for a mole of the formula as it's written. A relative one has the largest as 100, and is null where symmetry forbids the line. Brackets give the direction of the field that is absorbed. Only the main shares of the kinetic energy are given.", "The remaining notes are on the crystal's structure and ground state.", "The gap in r²SCAN+rVV10 is typically 20 to 30% too narrow, by our tests."], "structure": {"cell": {"a": 4.338, "c": 10.658}, "sites": [["Ba", "1a", 0, 0, 0], ["Sr", "2d", "1/3", "2/3", 0.3396], ["S", "1b", 0, 0, 0.5], ["S", "2d", "1/3", "2/3", 0.8206]], "relaxed_in": "r²SCAN+rVV10", "starting_structure": "a calculated one from the Open Quantum Materials Database"}, "values": {"infrared_active_lines": 6, "strongest_line_cm-1": 175, "its_intensity_km_per_mol": 1114, "total_intensity_km_per_mol": 2137, "highest_polar_longitudinal_frequency_cm-1": 281, "lines": [{"frequency_cm-1": 77, "symmetry": "Eu (⊥ c)", "relative_intensity": 0, "raman_active": false, "kinetic_energy": "Ba 59%, Sr 34%"}, {"frequency_cm-1": 90, "symmetry": "Eg", "relative_intensity": null, "raman_active": true, "kinetic_energy": "Sr 91%"}, {"frequency_cm-1": 127, "symmetry": "A2u (∥ c)", "relative_intensity": 1, "raman_active": false, "kinetic_energy": "Ba 56%, Sr 28%, S 15%"}, {"frequency_cm-1": 143, "symmetry": "A1g", "relative_intensity": null, "raman_active": true, "kinetic_energy": "Sr 83%, S 17%"}, {"frequency_cm-1": 175, "symmetry": "Eu (⊥ c)", "relative_intensity": 100, "raman_active": false, "kinetic_energy": "S 82%", "motion": "stretches Sr–S and Ba–S"}, {"frequency_cm-1": 178, "symmetry": "A2u (∥ c)", "relative_intensity": 63, "raman_active": false, "kinetic_energy": "S 74%, Sr 23%", "motion": "stretches Sr–S"}, {"frequency_cm-1": 183, "symmetry": "Eg", "relative_intensity": null, "raman_active": true, "kinetic_energy": "S 91%", "motion": "stretches Sr–S and Ba–S"}, {"frequency_cm-1": 185, "symmetry": "Eu (⊥ c)", "relative_intensity": 27, "raman_active": false, "kinetic_energy": "S 88%", "motion": "stretches Sr–S"}, {"frequency_cm-1": 256, "symmetry": "A2u (∥ c)", "relative_intensity": 0, "raman_active": false, "kinetic_energy": "S 87%", "motion": "stretches Sr–S"}, {"frequency_cm-1": 262, "symmetry": "A1g", "relative_intensity": null, "raman_active": true, "kinetic_energy": "S 83%, Sr 17%", "motion": "stretches Sr–S and Ba–S"}]}, "ground_state": {"method": "r²SCAN+rVV10", "program": "dft", "energy_above_hull_meV_per_atom": 12, "magnetic_order": "none"}, "notes_on_the_results": {"notes": ["The Born charges, as means over directions and each element's atoms, are 2.56 for Ba, 2.37 for Sr and −2.43 for S."]}, "run_times": {"this_property": ["r²SCAN+rVV10 finite-difference Γ-point phonons with their ground state (6 atoms, 72 k-points): 17 s on 16 vCPUs (AMD EPYC).", "r²SCAN DFPT permittivity and Born charges with their ground state (6 atoms, 72 k-points, further k-points of its own for the field's response): 20 s on 4 vCPUs (AMD EPYC).", "Together these used 5.9 vCPU-minutes."]}}